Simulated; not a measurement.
{"formula": "C4H4Br4O4Pb3", "space_group": "Pbcn", "property": "orbital make-up of the electronic states", "method": {"name": "r²SCAN+rVV10, with Löwdin's projections of the states", "program": "our DFT code", "known_error": "In our tests on 61 crystals, our DFT code and VASP agreed within 0.05 eV on a centre and 1 point on a share nine times in ten, but another choice of orbitals often changes a share by 10 to 60% of itself, and typically moves a centre by 0.1 eV, or by 0.3 for an early metal's d and 0.7 for a metal's p."}, "notes": ["Our DFT code projects the states on free atoms' orbitals, made orthogonal by Löwdin's method, and our own script averages over energy, so counts and shares are approximate.", "A shell's centre is the mean energy of the middle 80% of its filled states, over all its element's atoms, and its marks are the means around their 10% and 90% points. Its count includes its share of the bonds, so a formally empty shell has one too.", "Energies are from the valence-band top, and states are counted down to −12 eV, or −17 for Pb 6s. A shell may have gaps between its marks, so its centre is a mean and needn't be a level. Weight in a distant band can pull a mark far out, and the centre too.", "The shares of the highest filled and the lowest empty state are means over any states that are degenerate with them. Those within 0.3 eV can differ, since a flatter band nearby can outweigh that state.", "The rest of the states lies in shells that aren't named, such as most elements' outer s, or in no orbital, as between the atoms.", "These states are calculated without spin–orbit coupling, which would split Br 4p and Pb 6p.", "The remaining notes are on the crystal's structure and ground state.", "The gap in r²SCAN+rVV10 is typically 20 to 30% too narrow, by our tests.", "With spin–orbit coupling a gap in r²SCAN+rVV10 is usually too narrow, so it needn't be nearer the real one than the gap without."], "caution": "Some of these results are doubtful; see the notes after them.", "structure": {"cell": {"a": 8.142, "b": 14.698, "c": 10.666}, "sites": [["Pb", "4c", 0, 0.015, 0.25], ["Pb", "8d", 0.1343, 0.2489, 0.5583], ["H", "8d", 0.0811, 0.4658, 0.3798], ["H", "8d", 0.0918, 0.4672, 0.6625], ["C", "8d", 0.0266, 0.4693, 0.1809], ["C", "8d", 0.1396, 0.3912, 0.152], ["O", "8d", 0.0838, 0.3191, 0.1044], ["O", "8d", 0.2077, 0.1014, 0.6758], ["Br", "8d", 0.1363, 0.0963, 0.989], ["Br", "8d", 0.2378, 0.3337, 0.8234]], "relaxed_in": "r²SCAN+rVV10", "starting_structure": "a measured one from the Crystallography Open Database"}, "values": {"filled_shells": {"Pb 6s": {"electrons_per_atom": 2.0, "centre_eV": -5.85, "lower_mark_eV": -8.1, "upper_mark_eV": -0.6}, "Pb 6p": {"electrons_per_atom": 1.0, "centre_eV": -2.48, "lower_mark_eV": -6.1, "upper_mark_eV": -1.1}, "H 1s": {"electrons_per_atom": 0.7, "centre_eV": -5.07, "lower_mark_eV": -10.0, "upper_mark_eV": -2.4}, "C 2p": {"electrons_per_atom": 2.4, "centre_eV": -5.25, "lower_mark_eV": -9.0, "upper_mark_eV": -2.2}, "O 2p": {"electrons_per_atom": 4.7, "centre_eV": -3.42, "lower_mark_eV": -7.5, "upper_mark_eV": -0.8}, "Br 4p": {"electrons_per_atom": 5.4, "centre_eV": -1.35, "lower_mark_eV": -3.0, "upper_mark_eV": -0.4}}, "shares_within_0.3_eV_of_the_valence_band_top_percent": {"Br 4p": 57, "O 2p": 21, "Pb 6s": 16, "C 2p": 3, "Pb 6p": 2, "the rest": 1}, "shares_within_0.3_eV_of_the_conduction_band_bottom_percent": {"Pb 6p": 75, "Br 4p": 7, "C 2p": 3, "O 2p": 2, "Pb 6s": 1, "H 1s": 1, "the rest": 11}, "shares_of_the_highest_filled_state_percent": {"Br 4p": 59, "Pb 6s": 18, "O 2p": 18, "Pb 6p": 1, "C 2p": 1, "the rest": 1}, "shares_of_the_lowest_empty_state_percent": {"Pb 6p": 78, "Br 4p": 5, "C 2p": 3, "O 2p": 2, "the rest": 12}}, "ground_state": {"method": "r²SCAN+rVV10", "program": "our DFT code", "energy_above_hull_meV_per_atom": 74, "magnetic_order": "none"}, "notes_on_the_results": {"notes": ["What a shell has below the lowest energy that is counted, as in the 2s bands of N, O and F, is left out, so its count can be short. That limit may run through a band here, so the marks and centres of H 1s may depend on it.", "The remaining notes are on the crystal's structure and ground state.", "The ground state's band edges weren't searched for again with spin–orbit coupling, so its gap with that may be too wide."]}, "run_times": {"this_property": ["Our DFT code, r²SCAN+rVV10 single point with density of states (76 atoms, 3×3×3 k-mesh, 168-point k-mesh for the density of states): 5.4 min on 16 vCPUs (AMD EPYC)."]}}